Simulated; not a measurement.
{"formula": "InRuO4", "space_group": "P2/c", "property": "Mössbauer parameters", "of": {"nucleus": "99Ru"}, "method": {"name": "r²SCAN", "program": "dft", "known_error": "In our tests its isomer shifts missed 11 measured ones by 0.06 mm/s on average, of a range of 1.9."}, "notes": ["The parameters are for atoms at rest. Velocities are for the γ ray of 89.4 keV. The coupling is eQVzz, for the excited level's tabulated quadrupole moment Q of +231 mb (Stone, IAEA, INDC(NDS)-0833, 2021).", "The hyperfine field rests on the calculated magnetic order, leaves out its orbital and dipolar parts, which can be as large, and isn't given as a value. In our tests on two oxides, with parallel spins, it was 0.9 and 2.9 times the measured one.", "The isomer shift is against Ru metal, from the density at the nucleus by a straight line that is fitted to the measured shifts of 11 sites. Four of those are complex ions, which we calculated in salts of our own choice. We haven't compared this nucleus's calculated couplings with measured ones.", "Spin–orbit coupling is left out, which can move the gradients at and beside In. In our tests it moved some heavy elements' by next to nothing, and Bi's in Bi₂Se₃ by over half.", "The gradients are those of the magnetic state, whose order, uneven filling of the orbitals or slight distortion can give a site a gradient or an asymmetry that the structure's symmetry forbids.", "The gradient at Ru depends on how its open d shell is filled, which spin–orbit coupling, left out here, can change. In our tests on four salts of Fe with nearly degenerate d orbitals, the splittings were mostly 1.6 to 3 times too large.", "The remaining notes are on the crystal's structure and ground state.", "r²SCAN can choose the wrong magnetic order, or give one to a crystal that really has none."], "caution": "The crystal's structure or ground state is in some doubt; see the notes after the results.", "values": {"sites": {"Ru": {"isomer_shift_mm_per_s": 0.03, "quadrupole_coupling_mm_per_s": 0.13, "Vzz_1e21_V_per_m2": 1.69, "asymmetry": 0.1, "Vzz_axis": "at 83° to its shortest bond (to O)", "contact_hyperfine_field_T": null}}}, "structure": {"cell": {"a": 4.688, "b": 5.74, "c": 5.197, "beta": 92.83}, "sites": [["In", "2e", 0, 0.1725, 0.25], ["Ru", "2f", 0.5, 0.6535, 0.25], ["O", "4g", 0.2465, 0.1241, 0.6017], ["O", "4g", 0.2838, 0.3986, 0.0581]], "relaxed_in": "r²SCAN", "starting_structure": "a calculated one from the Open Quantum Materials Database"}, "ground_state": {"method": "r²SCAN", "program": "dft", "energy_above_hull_meV_per_atom": 0, "magnetic_order": "antiferromagnetic"}, "notes_on_the_results": {"notes": ["At Ru the calculation gives a contact hyperfine field of size 50.3 T.", "By Löwdin's projections, Ru's d orbitals hold 5.94 electrons, and dxy + dx²−y² − (dxz + dyz)/2 − dz² is −0.01, with z along the axis of Vzz. These counts move charge from anions to cations, so they compare only between sites with like neighbours, and to about 0.03 electron. A positive imbalance makes Vzz more positive, but uneven p orbitals, which aren't counted, often outweigh it.", "The remaining notes are on the crystal's structure and ground state.", "Without a U, the gap in r²SCAN of a compound with moments on an open d shell can be several times too narrow.", "The ground state leaves out spin–orbit coupling, which is strong on Ru, and can change or remove the moments, and with them the order and any gap."]}, "run_times": {"this_property": ["r²SCAN single point with electric field gradients (12 atoms, 280 k-points, spin-polarised): 25 s on 16 vCPUs (AMD EPYC).", "r²SCAN single point (12 atoms, 280 k-points, spin-polarised): 28 s on 16 vCPUs (AMD EPYC).", "Together these used 14 vCPU-minutes."]}}